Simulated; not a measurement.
{"formula": "HgBeS2", "space_group": "I-42d", "property": "point defect", "of": {"defect": "Be vacancy"}, "method": {"name": "HSE06 supercell at one k-point, with the atoms held where r²SCAN left them after a search in PBEsol, and corrected for its size", "program": "VASP 6.6.1, with our DFT code for the band gap and the permittivities, and pydefect 0.10.1 for the correction"}, "notes": ["Charges from +4 to −2 were calculated, in a supercell of 48 atoms whose images lie 10.1 Å apart. There, at one mean-value k-point, away from Γ, VASP relaxed 38 defect structures with PBEsol, and then, with r²SCAN, the best at each charge that the defect held. A relaxation stops, often at its first step in the second functional, once it is predicted to gain under 4 meV more in the first or 8 meV in the second, and that gain is counted. One that runs out of steps may have up to 50 meV left. The size correction (after Kumagai and Oba) uses a static permittivity of 12.8 to 19.1 by axis.", "VASP then ran HSE06 on seven of the defect's structures and on the perfect cell, with the atoms held. Those are the states that were stable in r²SCAN or might become so, and the hybrid hasn't tested any other charge. The valence-band top is the perfect cell's highest level, moved by r²SCAN's step from its k-point to the true top, and the gap of 2.5 eV is HSE06's by our DFT code. These values leave out spin–orbit coupling, which hardly changes the ground state's gap.", "Only the nearest neighbours are listed, so longer bonds may be left out.", "The remaining notes are on the crystal's structure and ground state.", "The gap in r²SCAN is typically 20 to 30% too narrow, by our tests."], "caution": "Some of these results are doubtful; see the notes after them.", "structure": {"cell": {"a": 5.481, "c": 10.228}, "sites": [["Hg", "4a", 0, 0, 0], ["Be", "4b", 0, 0, 0.5], ["S", "8d", 0.3182, 0.25, 0.125]], "relaxed_in": "r²SCAN", "starting_structure": "a calculated one from the Alexandria database"}, "values": {"host_band_gap_eV": 2.5, "stable_charges": [4, 2, 0, -2], "transition_levels": [{"charges": "+4/+2", "above_valence_band_eV": 0.2, "below_conduction_band_eV": 2.29}, {"charges": "+2/0", "above_valence_band_eV": 0.85, "below_conduction_band_eV": 1.64}, {"charges": "0/-2", "above_valence_band_eV": 1.01, "below_conduction_band_eV": 1.48}]}, "ground_state": {"method": "r²SCAN", "program": "our DFT code", "energy_above_hull_meV_per_atom": 45, "magnetic_order": "none"}, "notes_on_the_results": {"notes": ["As the Fermi level rises through the gap, the defect's charge goes from +4 to +2, then 0, then −2. (+4/+2) lies 0.20 eV above the valence-band top and 2.29 eV below the conduction-band bottom. It takes more than one electron at once (negative U), and there the charge +3 lies 0.18 eV higher. (+2/0) lies 0.85 eV above the valence-band top and 1.64 eV below the conduction-band bottom. It takes more than one electron at once (negative U), and there the charge +1 lies 0.41 eV higher. (0/−2) lies 1.01 eV above the valence-band top and 1.48 eV below the conduction-band bottom. It takes more than one electron at once (negative U), and there the charge −1 lies 0.34 eV higher.", "Counting from the valence-band top, the study from r²SCAN's energies, in the same gap, has (+4/+2) at 0.13 eV; (+2/0) at 0.79 eV; (0/−2) at 0.96 eV.", "At a charge of −2, its 4 nearest S (at first 2.12 Å away) move about 0.05 Å outwards. At a charge of 0, its 4 nearest S (at first 2.12 Å away) move by up to 0.1 Å outwards and 0.4 Å inwards, and two S have formed a bond of 2.10 Å. At a charge of +2, one S atom nearby moves 1.7 Å towards the site, and then has 2 S at 2.09 Å. At a charge of +4, one S atom nearby moves 1.9 Å, into the empty site, and then has 2 S at 1.97 to 2.10 Å, while one other S atom moves 1.6 Å, and 4 atoms have between them formed 3 S–S bonds of 1.97 to 2.10 Å.", "At a charge of 0 or above, the vacancy's holes can bond the anions around it in many ways. So further starting structures brought those anions together, or moved one towards the empty site. The most promising new structures, if any, were also relaxed in r²SCAN, and count where it finds them clearly lower. A still lower one isn't ruled out. That near the valence-band top, and at so high a charge, (+4/+2) may not lie in the gap at all, given the error of the correction for the cell's size.", "HSE06 often makes so wide a gap too narrow, by a few tenths of an eV or, in the widest, by over 2 eV, so levels may lie further from one edge or both than is given, and one just inside the true gap may be missed."], "on_the_method": {"known_error": "This sort of defect wasn't checked systematically, but donors' levels deeper than 0.1 eV were 0.3 eV from measured ones on average, and anion vacancies' 0.5 eV."}}, "run_times": {"this_property": ["Our DFT code, r²SCAN single point (8 atoms, 75 k-points): 5 s on 4 vCPUs (Intel Xeon).", "Our DFT code, HSE06 single point with band energies (8 atoms, 75 k-points, bands at 1 k-point): 31 s on 16 vCPUs (Intel Xeon).", "Our DFT code, r²SCAN single point with band energies (8 atoms, 147 k-points, bands at 4 k-points): 4 s on 4 vCPUs (AMD EPYC 9R45).", "Our DFT code, r²SCAN DFPT Γ-point phonons, permittivity and Born charges with their ground state (8 atoms, 5×5×5 k-mesh, further k-points of its own for the field's response): 23 s on 16 vCPUs (AMD EPYC).", "Our DFT code, r²SCAN DFPT Γ-point phonons with their ground state (8 atoms, 432 k-points): 28 s on 16 vCPUs (AMD EPYC).", "pydefect, finite-size charge corrections, 46 runs: 1 to 3 s each on 4 vCPUs, summing to 87 s.", "Its runs, timed or not, include those on the perfect crystal, and the semilocal search for the defect's structures."]}}